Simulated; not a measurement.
{"formula": "Pt3CuAl2", "space_group": "P4/mmm", "property": "relaxed structure and formation energy", "method": {"name": "r²SCAN", "program": "our DFT code", "known_error": "On alloys and other crystals with few anions or none in our tests, it missed measured formation enthalpies by 0.05 eV per atom and volumes by 1.5% on average. Its competing phases and elements may have used any of our builds. Put on one zero, their energies agreed within 0.13 meV per atom in nine of ten, but about one magnetic run in fifty ended in another state."}, "notes": ["A learned potential took the relaxation's first steps, and DFT finished it. No distortion of lower symmetry was looked for, except any that an order of spins or orbitals brings, so the crystal may be unstable against one.", "The values with spin–orbit coupling rest on a further run, with no atom moved. All the others leave it out. In our tests on six compounds, our DFT code and VASP differed by 0.01 eV per atom on average in the coupling's effect on the formation energy.", "The hull is built from a list of measured and predicted phases of these elements, in the same method. Most of those were relaxed by a learned potential and then loosely by DFT, which in a few left the potential's cell as it was.", "In our tests the cohesive energies of 22 transition metals missed by 0.4 eV per atom on average, and a compound carries its elements' errors in proportion.", "The states at the Fermi level are averaged over about 0.1 eV.", "A label such as Pt1 counts that element's sites, in the structure's order.", "The formation energy is relative to fcc Pt, fcc Cu and fcc Al.", "Our list of phases has no other structure of this formula, so none was compared."], "values": {"formation_energy_eV_per_atom": -0.814, "energy_above_hull_meV_per_atom": 61, "cohesive_energy_eV_per_atom": 5.5, "band_gap_eV": 0.0, "states_at_fermi_level_per_eV_per_atom": 0.29, "unenhanced_sommerfeld_coefficient_mJ_per_K2_per_mol_of_atoms": 0.67, "density_g_per_cm3": 13.89, "volume_Å3_per_atom": 14.0, "magnetic_order": "none", "formation_energy_with_spin_orbit_eV_per_atom": -0.786, "band_gap_with_spin_orbit_eV": 0.0, "states_at_fermi_level_with_spin_orbit_per_eV_per_atom": 0.28, "dimensions_of_bonding": 3, "is_polar": false, "nearest_neighbours_Å": {"Pt–Al": 2.57, "Pt–Cu": 2.69}, "neighbours": {"Pt1": "8 Al at 2.70 Å and 4 Pt at 2.84 Å [cuboctahedron]", "Pt2": "4 Al at 2.57 Å, 4 Cu at 2.69 Å and 4 Pt at 2.84 Å [cuboctahedron]", "Cu": "8 Pt at 2.69 Å and 4 Cu at 2.84 Å [cuboctahedron]", "Al": "8 Pt (4 at 2.57 and 4 at 2.70 Å) and 4 Al at 2.84 Å [cuboctahedron]"}, "shortest_distances_of_other_pairs_Å": {"Cu–Al": 3.39}, "lowest_mixture_of_other_formulas": [{"formula": "Pt2CuAl", "space_group": "I4/mmm", "share_of_atoms": 0.667, "formation_energy_eV_per_atom": -0.758, "structure_is_from": "Alexandria"}, {"formula": "PtAl", "space_group": "P2_13", "share_of_atoms": 0.333, "formation_energy_eV_per_atom": -1.11, "structure_is_from": "the Materials Project"}], "energy_above_that_mixture_meV_per_atom": 61}, "structure": {"cell": {"a": 2.844, "c": 10.388}, "sites": [["Pt", "1a", 0, 0, 0], ["Pt", "2g", 0, 0, 0.3283], ["Cu", "1d", 0.5, 0.5, 0.5], ["Al", "2h", 0.5, 0.5, 0.1737]], "relaxed_in": "r²SCAN", "before_relaxation": {"source": "a calculated one from the Alexandria database", "space_group": "P4/mmm", "cell": {"a": 2.894, "c": 10.319}, "sites": [["Pt", "1a", 0, 0, 0], ["Pt", "2g", 0, 0, 0.326], ["Cu", "1d", 0.5, 0.5, 0.5], ["Al", "2h", 0.5, 0.5, 0.172]]}}, "notes_on_the_results": {"notes": ["No lower state came from starting with parallel spins."]}, "run_times": {"relaxation_and_ground_state": ["The learned potential PET-MAD, first guess at the structure, which DFT may not use (6 atoms): 15 s on 4 vCPUs (AMD EPYC).", "Our DFT code, r²SCAN single point, 5 runs (6 atoms): from 8 s (128 k-points, spin-polarised) to 15 s (392 k-points, spin-polarised, light settings) on 4 vCPUs, summing to 52 s.", "Our DFT code, r²SCAN relaxation (6 atoms, 486 k-points, 6 steps): 24 s on 4 vCPUs (AMD EPYC).", "Our DFT code, r²SCAN relaxation (6 atoms, 1,014 k-points, 6 steps): 4 s on 16 vCPUs (AMD EPYC).", "Our DFT code, r²SCAN single point with band energies (6 atoms, 512 k-points, bands at 256 k-points): 24 s on 4 vCPUs (AMD EPYC).", "Our DFT code, r²SCAN single point with density of states (6 atoms, 200 k-points, 1,600-point k-mesh for the density of states): 10 s on 4 vCPUs (Intel Xeon).", "Our DFT code, r²SCAN+SOC single point with density of states (6 atoms, 200 k-points, 1,600-point k-mesh for the density of states): 11 s on 16 vCPUs (Intel Xeon).", "Together these used 12 vCPU-minutes."]}}